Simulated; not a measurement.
{"formula": "La2Au3Al6", "space_group": "P-62m", "property": "Bader charges", "method": {"name": "r²SCAN, with Bader's analysis of the density", "program": "our DFT code", "known_error": "In our tests on over 100 crystals, our DFT code's and VASP's mean charges of an element differed by 0.01 e in the median, and by about 0.3 e at most, in perchlorates, where our DFT code's match a calculation with all the electrons."}, "notes": ["Sites are numbered by element in the order of the structure's list, and are given only where an element's atoms differ by 0.05 e or more.", "A Bader charge is not an oxidation state: in a salt it's usually smaller, and in an alloy it also counts how the atoms share the space.", "Our own script averages the atoms' charges, and gives any maximum of the density on a bond between two like atoms of a non-metal or metalloid to those atoms.", "Electrons between the atoms, as in an electride, count as an atom's unless the density has a maximum there.", "The values leave out spin–orbit coupling."], "values": {"mean_charges_e": {"La": 1.6, "Au": -3.02, "Al": 0.98}, "charges_of_unlike_sites_e": {"Al1": 0.8, "Al2": 1.15}, "mean_basin_volumes_Å3": {"La": 22.3, "Au": 35.5, "Al": 13.5}}, "structure": {"cell": {"a": 7.916, "c": 4.273}, "sites": [["La", "2c", "1/3", "2/3", 0], ["Au", "3g", 0.3664, 0, 0.5], ["Al", "3f", 0.191, 0, 0], ["Al", "3g", 0.6976, 0, 0.5]], "relaxed_in": "r²SCAN", "starting_structure": "a calculated one from the Alexandria database"}, "ground_state": {"method": "r²SCAN", "program": "our DFT code", "energy_above_hull_meV_per_atom": 66, "magnetic_order": "none"}, "run_times": {"this_property": ["Our DFT code, r²SCAN single point with Bader charges (11 atoms, 588 k-points): 50 s on 4 vCPUs (AMD EPYC)."]}}